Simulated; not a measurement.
{"formula": "SrFeF6", "space_group": "P-1", "property": "refractive index and optical absorption", "method": {"name": "r²SCAN+U by independent particles, moved to HSE06's gap, without excitons, local fields, phonons or spin–orbit coupling", "program": "dft", "known_error": "We have no test on magnets, and in our tests on 54 other crystals with direct gaps over 1.2 eV, it missed the refractive index measured below the gap by 3% on average."}, "notes": ["HSE06 can hold up moments and open a false gap in a compound that is really a metal, as many with one d electron or a mixed valence are.", "The onsets share the error of HSE06's gap. In our tests on 44 magnetic insulators of 3d metals, HSE06 missed the measured gap, mostly an edge of absorption, by 0.7 eV on average, and was usually too wide.", "Coordinates of k are in the reciprocal axes of the conventional cell.", "The remaining notes are on the crystal's structure and ground state.", "In our tests on five chlorides and bromides, the gap in r²SCAN with a U was up to 1.5 eV too narrow. We have tested no fluoride, whose gap may be several eV too narrow.", "r²SCAN+U can choose the wrong magnetic order, or give one to a crystal that really has none."], "caution": "Some of these results are doubtful; see the notes after them.", "values": {"refractive_index_at_long_wavelengths": 1.74, "electronic_permittivity": 3.01, "refractive_index_at_589_nm": 1.91, "refractive_index_at_589_nm_by_polarisation": {"at 42° from a": 1.74, "at 28° from b": 1.93, "at 52° from a": 2.06}, "birefringence_at_long_wavelengths": 0.178, "birefringence_at_589_nm": 0.323, "abbe_number": null, "onset_of_direct_absorption_at_1_per_μm_eV": 2.15, "onset_above_band_gap_eV": 0.16, "onset_of_direct_absorption_at_10_per_μm_eV": 3.91, "direct_absorption_at_589_nm_per_μm": 0.31, "efficiency_of_an_ideal_solar_cell_0.5_μm_thick_by_direct_absorption_percent": 14.7}, "structure": {"cell": {"a": 4.496, "b": 4.64, "c": 5.033, "alpha": 98.95, "beta": 100.94, "gamma": 96.53}, "sites": [["Sr", "1a", 0, 0, 0], ["Fe", "1h", 0.5, 0.5, 0.5], ["F", "2i", 0.1837, 0.5812, 0.2473], ["F", "2i", 0.2516, 0.1957, 0.5422], ["F", "2i", 0.4163, 0.7575, 0.8063]], "relaxed_in": "r²SCAN+U (U = 2.5 eV on Fe)", "starting_structure": "a guess, made by putting other elements into a structure that a learned potential had relaxed, and scaling its cell"}, "ground_state": {"method": "r²SCAN+U", "program": "dft", "energy_above_hull_meV_per_atom": 0, "magnetic_order": "ferromagnetic", "kind_of_order_is_decided_in_this_method": false}, "notes_on_the_results": {"notes": ["Every transition is moved up by 1.49 eV, which makes the least direct gap 2.09 eV, as in HSE06. The band gap in HSE06 is 1.98 eV, and without phonons nothing is absorbed between the two.", "The transition across r²SCAN+U's least direct gap, at the zone-boundary point k = (0.5, −0.5, 0), is forbidden or nearly so: its Kane energy 2|p|²/m is under 0.01 eV. No transition at that point up to 3.0 eV higher has a mean Kane energy of 1 eV.", "Some polarisation reaches 1 per μm at 2.11 eV, and at 2.24 eV all of them do, a spread of 0.12 eV. The first polarisation lies at 46° from c and the last at 41° from a, 89° apart.", "Up to 9 eV, the mean ε₂, smoothed by 0.1 eV, has peaks of 0.86 at 2.5 eV, 0.93 at 4.0 eV, 1.9 at 5.3 eV and 3.4 at 6.4 eV.", "Light of 589 nm lies above the direct gap, so the index there is the real part of a complex one, which we haven't tested and which can change fast with the wavelength. The mean index doesn't rise from 656 nm to 486, where it is 1.83 and 1.71, so it has no Abbe number.", "Sunlight (AM1.5G) offers 15.0 mA/cm² above the band gap of 1.98 eV, of which a film 500 nm thick on a mirror, with no reflection at its front, absorbs 9.5 by direct transitions. With only the radiative loss of a perfect absorber with that gap, a film's efficiency would be 14.7%. That is as uncertain as the absorption near the edge.", "The shift exceeds the gap that it corrects, so the strength of the absorption near the edge is uncertain. Where that absorption is strong, the index is uncertain too, even at long wavelengths. In a magnet one shift for all transitions is crude, and those within an ion's own shell, which colour many such crystals, are missing.", "The remaining notes are on the crystal's structure and ground state.", "The crystal's relaxation began in space group R-3 with 8 atoms in the primitive cell, and didn't keep that symmetry.", "The magnetic order is undecided, since the lowest states are too close to rank with confidence."]}, "run_times": {"this_property": ["HSE06 single point with band energies (8 atoms, 75 k-points, bands at 10 k-points, spin-polarised): 18 s on 16 vCPUs (AMD EPYC).", "r²SCAN+U single point with independent-particle optics (8 atoms, 384 k-points, 70 bands, k·p interpolation between the k-points, spin-polarised): 48 s on 16 vCPUs (AMD EPYC).", "r²SCAN+U single point with independent-particle optics (8 atoms, 384 k-points, 1 k-point for the optics, 21 empty bands, spin-polarised): 41 s on 16 vCPUs (AMD EPYC).", "Together these used 29 vCPU-minutes."]}}